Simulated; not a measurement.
{"title": "A matched pair for the selective deposition of P-doped Si: PCl₃, with no inhibitor, on H-terminated Si and on SiO₂", "precursor": "PCl₃ [phosphorus trichloride]", "series": ["Selective deposition: PCl₃ [phosphorus trichloride], with no inhibitor, on two surfaces. The first is each member in turn, and the second is amorphous SiO₂ with 4.1 OH per nm²", "Selective deposition: each precursor, with no inhibitor, on two surfaces. The first is Si(100)-(2×1), with one H on each dimer atom, and the second is amorphous SiO₂ with 4.1 OH per nm²"], "method": "Plane-wave PAW DFT, on periodic slabs. Learned potentials quenched any glass and proposed the poses and paths, and r²SCAN+rVV10 refined the lowest, so it gives the structures, bond lengths and charges. The other functionals' energies are single points on those structures, with hybrids only where the slab has a gap. A lower pose or path may exist, and only a few sorts of first reaction were searched.", "known_errors": "Such calculations failed our test of whether they predict a measured selectivity. A kinetic rule, which we fixed beforehand, turned their energies into a call of growth on one surface, on the other, or with no selectivity. It was right for 22 of 50 published cases (44%), where always saying “no selectivity” is right for 25. Of the 25 selective cases it got 6 and had 3 backwards, and it called 9 of the other 25 selective. Where all the functionals agreed it was right for 19 of 38. On 24 further cases it got 11, as does that same guess. This tests the slabs, the energies and that rule together, and says nothing of any one energy's accuracy. The simpler comparisons of rates that are given here weren't tested themselves, and neither they nor the methods' agreement should be read as a forecast of whether or where a film grows. Each surface is one small, ideal patch, which is taken to stay as it is. A rate is that of the most reactive site that was found, however scarce, so a face with few such sites can seem as reactive as one with many. Steps, grain boundaries, dirt, later reactions, the precursor's decomposition in the gas and the growth of nuclei are left out, so a ratio of first steps' rates isn't a film's selectivity. This method's transition states missed our check against measurements: r²SCAN+rVV10 put 18 of 19, mostly of small molecules on silicon and metals, lower against the gas than experiments do, and was off by 0.38 eV on average (76% of their mean size, or 3.7 decades in a rate at 250 °C), and rev-vdW-DF2 by 0.30 eV (59%). A second check judged r²SCAN+rVV10's mean errors by pass marks that we fixed beforehand. Its measurements are mostly of small molecules, and its desorptions mostly of weakly bound ones, near 200 K. The 55 free-energy barriers to desorption from metals were 22% off, mostly too high, which passes, but is no better than guessing one value for all (rev-vdW-DF2 was 30% off, mostly too low, and misses). Without Au and Ag r²SCAN+rVV10's error is 32%, which would miss. The 31 on bare oxides and graphite were 18% off, which passes (rev-vdW-DF2 was 29% off, and misses). The 20 prefactors of desorption were 1.5 decades off, mostly too high, which only just passes, but is no better than guessing one value for all. The 16 free-energy barriers to a first reaction on metals were 26% off, mostly too low, which misses (rev-vdW-DF2 was 26% off, mostly too low, and misses). The 14 free-energy barriers to a layer's decomposition on metals were 51% off, mostly too high, which misses, and is no better than guessing one value for all (rev-vdW-DF2 was 50% off, and misses). The worst was four times too high, in a perfect layer that left its fragments no free site, and 3 more layers gave no value. The 10 chances that a precursor reacts at a collision were 4.2 decades off, too high in 8, which misses, and is no better than guessing one value for all (rev-vdW-DF2 was 4.0 decades off, too high in 8, and misses). About half of those references are our estimates from the dose that saturates a face, whereas the calculation is for its best site. The 12 chances that H₂ or CH₄ reacts at a collision with a metal were 1.6 decades off, too high in 12, which passes (rev-vdW-DF2 was 1.0 decades off, too high in 10, and passes). The 43 full layers' densities were 27% off, which misses. On metals the outcome was right for 42 of 43 molecules that react on heating, and 18 of 27 that leave whole, which misses. Another 5 of its slowest cases hadn't ended. No rate was checked for a precursor of Mo, Ru or Hf, on a native oxide, or for any precursor on a layer. Our H-terminated Si(100) is taken to keep all its H, but a dimer's loss of H₂ costs only 2.2 eV on average in r²SCAN+rVV10. So a hot face has some bare dimers, whose reactions are left out, and can outweigh those that are given. The SiO₂ slab isn't in its lowest form. The values here count from the slab as it was prepared, unless they say otherwise.", "definitions": "Energies are electronic ones, in eV, with no zero-point term. A binding energy, a top and a reaction energy count from the surface and the molecule apart, and are negative where they lie lower. A reaction's top is its highest saddle, or what stands in for one, and its products may lie higher still. Its barrier is that top above the whole molecule's bound state, as it's given. No barrier was searched between that state and the gas or a path's start, so the desorption barrier is taken as the binding's size. A reaction's values are those of the site where its path was followed, and its product may lie lower at another. A table of the fastest reaction's rates takes each method's own fastest at each temperature. A star marks what is bound to the surface, and ·H a molecule or ligand that has taken up a hydrogen.", "rates": {"about": "Rates are by transition-state theory, from each named method's energies on r²SCAN+rVV10's structures, with a value for each temperature. The spread is the range of the methods' logarithms. rev-vdW-DF2 and optB88-vdW are close kin, so their agreement shows little. Gases are ideal, with their translation, rigid rotation, symmetry number and spin. Calculated vibrations are r²SCAN+rVV10's harmonic ones, of the whole molecule and of the surface's light atoms that it engages. A small imaginary one counts as real, and any under 50 cm⁻¹ is raised to that. Estimated vibrations come from a rule of ours, which turns a gas's rigid motions into soft vibrations and is fitted to calculated ones, so their prefactors are only typical ones. On 919 calculated states, most of them outside that fit, it misses the free energy's thermal part by 12% on average (about 13-fold in a rate at 280 °C), and by far more with bulky ligands, so it's shifted to match a like calculated state where there is one. Every site is taken to cover 0.2 nm², to match the calculated one, to ignore its neighbours and to trap each molecule that strikes it while it's empty. Desorption follows from that by detailed balance. “At once” marks a constant over kT/h, about 10¹³ s⁻¹, where this theory fails and no spread is given. A reaction's rate is how fast an unreacted site is converted for good, if that were its only reaction. A product can fall back until its by-product leaves, or until a further step uses it up, which is assumed to take a second. Only the time that a site spends unreacted is counted, so a rate can exceed that step's. The rate includes the wait for a molecule, so it can't exceed the collisions, and methods that all reach that limit may still differ on the barrier. Tunnelling, other conformers and a weakly bound molecule's free gliding are left out, so the spread isn't the whole error. These are single steps on an ideal face, and not rates of growth.", "celsius": [400, 500, 600], "pressures_Pa": {"precursor": 10}}, "surfaces": {"H-terminated Si": {"is": "Si(100)-(2×1), with one H on each dimer atom", "note": "This is the flat monohydride, whereas a wafer that was last cleaned in HF is rougher and richer in H.", "slab's_band_edges_from_the_vacuum_eV": {"r²SCAN+rVV10": {"highest_filled": -5.24, "lowest_empty": -3.56}, "HSE06-D3(BJ)": {"highest_filled": -5.49, "lowest_empty": -3.37}}}, "SiO₂": {"is": "amorphous SiO₂ with 4.1 OH per nm²", "note": "This is one patch of 1.5 nm² of one glass, whose sites differ from each other and from other patches'. It has strained small rings, and hollows about 5 Å deep.", "slab's_band_edges_from_the_vacuum_eV": {"r²SCAN+rVV10": {"highest_filled": -8.15, "lowest_empty": -1.93}, "HSE06-D3(BJ)": {"highest_filled": -9.09, "lowest_empty": -1.75}}}}, "precursor_on_the_clean_surfaces": {"H-terminated Si": {"cell": "1.18 nm², 80 atoms before the gas, 2×2 k-points and 510 eV", "whole_molecule": {"held_by": "no bond or hydrogen bond, going by distances", "shortest_distances_Å": {"its P to the face's H": 2.78}, "binding_energy_eV": {"r²SCAN+rVV10": -0.32, "rev-vdW-DF2": -0.32, "optB88-vdW": -0.43, "HSE06-D3(BJ)": -0.47, "ωB97M-V": -0.39, "spread": "0.15 eV (47%)"}, "vibrations": "calculated", "desorption": {"log10_rate_constant_per_second": {"r²SCAN+rVV10": ["at once", "at once", "at once"], "rev-vdW-DF2": ["at once", "at once", "at once"], "optB88-vdW": ["at once", "at once", "at once"], "HSE06-D3(BJ)": [13.1, "at once", "at once"], "ωB97M-V": ["at once", "at once", "at once"]}}}, "fastest_reaction_by_r²SCAN+rVV10_at_500_C": {"equation": "Si–H* + PCl₃ → Si–Cl* + PHCl₂", "sort": "a swap of its Cl for the hydrogen of the face's Si–H", "lengths_at_its_top_Å": {"Si–H, parting": 1.54, "Si–Cl, forming": 3.62, "P–H, forming": 1.95}, "barrier_eV": {"r²SCAN+rVV10": 1.25, "rev-vdW-DF2": 1.1, "optB88-vdW": 1.08, "HSE06-D3(BJ)": 1.34, "spread": "0.26 eV (21%)"}, "top_eV": {"r²SCAN+rVV10": 0.93, "rev-vdW-DF2": 0.78, "optB88-vdW": 0.65, "HSE06-D3(BJ)": 0.87, "spread": "0.28 eV (30%)"}, "reaction_energy_with_the_by_product_in_the_gas_eV": {"r²SCAN+rVV10": -0.58, "rev-vdW-DF2": -0.53, "optB88-vdW": -0.56, "HSE06-D3(BJ)": -0.67, "spread": "0.14 eV (24%)"}, "desorption_barrier_of_the_by_product_eV": {"r²SCAN+rVV10": 0.3, "rev-vdW-DF2": 0.29, "optB88-vdW": 0.38, "HSE06-D3(BJ)": 0.4, "spread": "0.11 eV (37%)"}, "vibrations": "calculated", "log10_prefactor_per_second_at_500_C": 12.5}, "log10_rate_of_the_fastest_reaction_per_site_per_second": {"r²SCAN+rVV10": [-6.7, -5.7, -5.0], "rev-vdW-DF2": [-5.6, -4.7, -4.1], "optB88-vdW": [-4.7, -3.9, -3.4], "HSE06-D3(BJ)": [-6.3, -5.4, -4.6], "spread": [2.0, 1.8, 1.6]}, "other_reactions": [{"equation": "PCl₃ → PCl₂* + Cl*", "doubts": ["Some of these results are doubtful; see the notes after them."], "r²SCAN+rVV10": {"top_eV": 1.16, "reaction_energy_eV": -0.92}, "notes_on_the_results": {"doubts": ["Its reaction energy is that of a lower form of the product, to which no way was calculated."]}}, {"equation": "PCl₃ → PCl₂* + Cl*, opening one of the face's Si–Si bonds", "doubts": ["Some of these results are doubtful; see the notes after them."], "r²SCAN+rVV10": {"top_eV": 1.16, "reaction_energy_eV": -0.92}, "notes_on_the_results": {"doubts": ["Its reaction energy is that of a lower form of the product, to which no way was calculated."]}}]}, "SiO₂": {"cell": "1.45 nm², 101 atoms before the gas, 1×1 k-points and 540 eV", "whole_molecule": {"held_by": "no bond or hydrogen bond, going by distances", "shortest_distances_Å": {"its Cl to the face's H": 2.61}, "bader_charge_of_the_bound_molecule_e": 0.02, "binding_energy_eV": {"r²SCAN+rVV10": -0.63, "rev-vdW-DF2": -0.58, "optB88-vdW": -0.82, "HSE06-D3(BJ)": -0.75, "ωB97M-V": -0.67, "spread": "0.24 eV (38%)"}, "vibrations": "calculated", "desorption": {"log10_prefactor_per_second_at_500_C": 15.5, "log10_rate_constant_per_second": {"r²SCAN+rVV10": [12.0, 12.5, 12.8], "rev-vdW-DF2": [12.4, 12.8, 13.1], "optB88-vdW": [10.6, 11.2, 11.7], "HSE06-D3(BJ)": [11.1, 11.7, 12.1], "ωB97M-V": [11.7, 12.2, 12.6], "spread": [1.8, 1.6, 1.4]}}}, "fastest_reaction_by_r²SCAN+rVV10_at_500_C": {"equation": "O–H* + PCl₃ → O–PCl₂* + HCl", "sort": "exchange of its Cl with the face's O–H", "lengths_at_its_top_Å": {"O–H, parting": 0.97, "P–Cl, parting": 2.37, "H–Cl, forming": 2.66, "P–O, forming": 2.47}, "barrier_eV": {"r²SCAN+rVV10": 1.42, "rev-vdW-DF2": 1.31, "optB88-vdW": 1.42, "HSE06-D3(BJ)": 1.64, "ωB97M-V": 1.61, "spread": "0.33 eV (23%)"}, "top_eV": {"r²SCAN+rVV10": 0.79, "rev-vdW-DF2": 0.73, "optB88-vdW": 0.6, "HSE06-D3(BJ)": 0.89, "ωB97M-V": 0.94, "spread": "0.34 eV (43%)"}, "reaction_energy_with_the_by_product_in_the_gas_eV": {"r²SCAN+rVV10": -0.09, "rev-vdW-DF2": -0.04, "optB88-vdW": -0.13, "HSE06-D3(BJ)": -0.13, "ωB97M-V": -0.2, "spread": "0.16 eV"}, "desorption_barrier_of_the_by_product_eV": {"r²SCAN+rVV10": 0.39, "rev-vdW-DF2": 0.32, "optB88-vdW": 0.38, "HSE06-D3(BJ)": 0.36, "ωB97M-V": 0.32, "spread": "0.07 eV (18%)"}, "vibrations": "calculated", "log10_prefactor_per_second_at_500_C": 12.3}, "log10_rate_of_the_fastest_reaction_per_site_per_second": {"r²SCAN+rVV10": [-6.1, -5.2, -4.5], "rev-vdW-DF2": [-5.6, -4.8, -4.1], "optB88-vdW": [-4.6, -3.9, -3.3], "HSE06-D3(BJ)": [-6.8, -5.8, -5.0], "ωB97M-V": [-7.1, -6.1, -5.3], "spread": [2.5, 2.2, 2.0]}}}, "comparison": {"about": "These are calculated steps on ideal slabs, and no forecast of whether or where a film grows, even where the methods agree. A rule that we built on such steps called 22 of 50 published cases of selective deposition rightly (44%), where always saying “no selectivity” gets 25. What follows comes from the same states as the rates above. The precursor's uptake is how often an empty site gains it for at least a second. Where the bound molecule stays that long, every collision is assumed to count, less any that a calculated saddle before that state turns back. Otherwise it's the collisions times the chance of its likeliest reaction that leaves its central atom there. It has a range where a product can fall back or carry that atom off, or where the whole molecule, if it ignored its neighbours, would fill most sites but leaves within a second, as the further step that uses that state up takes a second or no time. Where r²SCAN+rVV10 has a by-product leave within that second, its calculated exit is the further step, and gives no range.", "log10_of_the_precursor's_uptake_on_H-terminated Si_over_that_on_SiO₂": {"r²SCAN+rVV10": ["-3.3 to -0.7", "-3.0 to -0.6", "-3.6 to -0.5"], "rev-vdW-DF2": ["-3.7 to 0.0", "-3.4 to 0.0", "-4.1 to 0.1"], "optB88-vdW": ["-4.2 to -0.1", "-3.8 to 0.0", "-4.0 to 0.0"], "HSE06-D3(BJ)": ["-1.4 to 0.4", "-1.3 to 0.4", "-1.8 to 0.4"], "spread": [2.8, 2.5, 2.3]}, "at_500_C": "By r²SCAN+rVV10, on H-terminated Si the precursor is taken up by reacting (PCl₃ → PCl₂* + Cl*), at about 10^-8 s⁻¹, or at about 10^-6 s⁻¹ if the product of another path (Si–H* + PCl₃ → Si–Cl* + PHCl₂), which can fall back or desorb, is used up at once. On H-terminated Si every H is taken to stay, but some may leave as H₂ at this temperature, and the uptake at the freed atoms, which is left out, could be far faster and so overturn any lead of the other face's. On SiO₂ the precursor is taken up by reacting (O–H* + PCl₃ → O–PCl₂* + HCl), at about 10^-5 s⁻¹. Its calculated uptake is left undecided between the two by all 4 methods. It's under 10^-4 s⁻¹ on both by r²SCAN+rVV10, rev-vdW-DF2 and HSE06-D3(BJ)."}, "run_times": {"about": "Measured hours of all the calculations that this pair draws on, most of which other records share. A card is a GPU.", "programs": ["dft", "dft", "PET-MAD-S 1.6.0", "simple-dftd3 1.7"], "r²SCAN+rVV10": {"core_hours": 104.79}, "rev-vdW-DF2": {"core_hours": 7.25}, "optB88-vdW": {"core_hours": 7.14}, "HSE06-D3(BJ)": {"core_hours": 26.24, "card_hours": 0.01}, "ωB97M-V": {"core_hours": 64.99, "card_hours": 0.02}, "searches, and other runs": {"core_hours": 63.4, "card_hours": 0.15}}}